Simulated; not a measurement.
{"formula": "C17H18BrO2P", "space_group": "P-1", "property": "relaxed structure and formation energy", "method": {"name": "r²SCAN+rVV10", "program": "dft", "known_error": "On molecular and organic crystals with hydrogen in our tests, none with a Hubbard U, it put 14 formation energies 0.1 eV per atom below their measured enthalpies, and made volumes 5% too small, on average. Its competing phases and elements may have used any of our builds. Put on one zero, their energies agreed within 0.13 meV per atom in nine of ten, but about one magnetic run in fifty ended in another state."}, "notes": ["The hull is built from a list of measured and predicted phases of these elements, in the same method. Most of those were relaxed by a learned potential and then loosely by DFT, which in a few left the potential's cell as it was.", "The formation energy leaves out zero-point energy, which matters with so much hydrogen.", "The cohesive energy is relative to free atoms, and not to free molecules.", "An organic compound can lie far above the hull and still keep, since its bonds change only over high barriers.", "The groups are judged by their atoms' distances, and leave out bonds to metals.", "A label such as C1 counts that element's sites, in the structure's order.", "Our list of phases has no other structure of this formula, so none was compared.", "In a crystal of molecules, the gap in r²SCAN+rVV10 was typically 35 to 45% narrower than by G₀W₀ in our tests."], "structure": {"cell": {"a": 8.233, "b": 8.173, "c": 11.436, "alpha": 95.92, "beta": 91.09, "gamma": 99.8}, "sites": [["C", "2i", 0.0052, 0.0669, 0.341], ["C", "2i", 0.0535, 0.9722, 0.14], ["C", "2i", 0.0816, 0.1558, 0.8606], ["C", "2i", 0.0972, 0.0846, 0.2406], ["C", "2i", 0.1304, 0.0606, 0.6598], ["C", "2i", 0.1675, 0.6554, 0.4342], ["C", "2i", 0.1742, 0.1717, 0.7605], ["C", "2i", 0.1723, 0.6324, 0.8917], ["C", "2i", 0.1874, 0.5403, 0.3397], ["C", "2i", 0.2212, 0.6337, 0.5466], ["C", "2i", 0.2594, 0.4016, 0.3581], ["C", "2i", 0.2948, 0.4971, 0.5652], ["C", "2i", 0.3134, 0.3806, 0.4713], ["C", "2i", 0.3595, 0.6837, 0.9039], ["C", "2i", 0.4111, 0.7638, 0.0293], ["C", "2i", 0.4123, 0.8132, 0.8197], ["C", "2i", 0.4504, 0.1607, 0.2408], ["H", "2i", 0.0383, 0.1539, 0.4193], ["H", "2i", 0.1178, 0.2405, 0.9397], ["H", "2i", 0.1239, 0.9872, 0.0615], ["H", "2i", 0.1108, 0.7621, 0.419], ["H", "2i", 0.1101, 0.7396, 0.9094], ["H", "2i", 0.1331, 0.5427, 0.9542], ["H", "2i", 0.1353, 0.5732, 0.8029], ["H", "2i", 0.148, 0.5576, 0.2514], ["H", "2i", 0.2033, 0.0708, 0.5821], ["H", "2i", 0.2071, 0.7243, 0.6202], ["H", "2i", 0.2812, 0.27, 0.7632], ["H", "2i", 0.3404, 0.4836, 0.6527], ["H", "2i", 0.3238, 0.8963, 0.8093], ["H", "2i", 0.3732, 0.2757, 0.4859], ["H", "2i", 0.3558, 0.6813, 0.0924], ["H", "2i", 0.3703, 0.884, 0.0468], ["H", "2i", 0.4548, 0.2163, 0.9586], ["H", "2i", 0.4575, 0.4393, 0.103], ["P", "2i", 0.2664, 0.2543, 0.2309], ["O", "2i", 0.2546, 0.3306, 0.1182], ["O", "2i", 0.424, 0.5347, 0.8775], ["Br", "2i", 0.4305, 0.9882, 0.3452]], "relaxed_in": "r²SCAN+rVV10", "before_relaxation": {"source": "a measured one from the Crystallography Open Database", "space_group": "P-1", "cell": {"a": 8.32, "b": 8.352, "c": 11.588, "alpha": 96.04, "beta": 90.85, "gamma": 100.32}, "sites": [["C", "2i", 0.003, 0.0655, 0.3397], ["C", "2i", 0.0515, 0.9718, 0.1421], ["C", "2i", 0.0826, 0.1547, 0.8585], ["C", "2i", 0.0946, 0.083, 0.2408], ["C", "2i", 0.1317, 0.0611, 0.6614], ["C", "2i", 0.1696, 0.6483, 0.4281], ["C", "2i", 0.1738, 0.1702, 0.7598], ["C", "2i", 0.1773, 0.6335, 0.8881], ["C", "2i", 0.1872, 0.5333, 0.3353], ["C", "2i", 0.2224, 0.6292, 0.5387], ["C", "2i", 0.2567, 0.3969, 0.3551], ["C", "2i", 0.2931, 0.4958, 0.5584], ["C", "2i", 0.3093, 0.3797, 0.467], ["C", "2i", 0.3626, 0.6859, 0.9006], ["C", "2i", 0.4129, 0.7627, 0.0241], ["C", "2i", 0.4167, 0.8117, 0.8162], ["C", "2i", 0.4464, 0.1611, 0.242], ["H", "2i", 0.0316, 0.1381, 0.4064], ["H", "2i", 0.1109, 0.2283, 0.9247], ["H", "2i", 0.113, 0.9822, 0.076], ["H", "2i", 0.1222, 0.7381, 0.4157], ["H", "2i", 0.1265, 0.7276, 0.904], ["H", "2i", 0.141, 0.556, 0.942], ["H", "2i", 0.1477, 0.5838, 0.8104], ["H", "2i", 0.1532, 0.5468, 0.2606], ["H", "2i", 0.1934, 0.0721, 0.5955], ["H", "2i", 0.2105, 0.7065, 0.6003], ["H", "2i", 0.2637, 0.2543, 0.7598], ["H", "2i", 0.3294, 0.4844, 0.6329], ["H", "2i", 0.3426, 0.8798, 0.8035], ["H", "2i", 0.3557, 0.2896, 0.4804], ["H", "2i", 0.3654, 0.69, 0.0783], ["H", "2i", 0.3751, 0.8649, 0.0382], ["H", "2i", 0.4702, 0.2183, 0.9665], ["H", "2i", 0.4759, 0.4439, 0.1097], ["P", "2i", 0.263, 0.2501, 0.2303], ["O", "2i", 0.2522, 0.322, 0.1185], ["O", "2i", 0.4261, 0.5389, 0.8732], ["Br", "2i", 0.427, 0.9937, 0.3459]]}}, "values": {"formation_energy_eV_per_atom": -0.14, "energy_above_hull_meV_per_atom": 186, "cohesive_energy_eV_per_atom": 4.85, "band_gap_eV": 3.89, "gap_is_direct": false, "least_direct_gap_eV": 3.94, "density_g_per_cm3": 1.61, "volume_Å3_per_atom": 9.66, "magnetic_order": "none", "covalent_groups_of_non_metals_per_formula_unit": {"C17H18BrO2P": 1}, "dimensions_of_bonding": 0, "is_polar": false, "nearest_neighbours_Å": {"H–O": 0.98, "C–H": 1.08, "C–C": 1.33, "C–O": 1.42, "P–O": 1.5, "C–Br": 1.93}, "neighbours": {"C1, C2, C3, C5, C6, C7, C9, C10, C12 and C13": "1 H at 1.08 Å and 2 C at 1.39 to 1.40 Å (C–C–C 120°)", "C4 and C11": "2 C at 1.39 to 1.40 Å (120° apart) and 1 P at 1.80 Å", "C8 and C15": "3 H at 1.09 Å and 1 C at 1.53 Å", "C14": "1 O at 1.42 Å and 3 C (1 at 1.52 and 2 at 1.53 Å)", "C16": "1 H at 1.09 Å and 2 C at 1.33 and 1.52 Å (C–C–C 129°)", "C17": "1 C at 1.33 Å, 1 P at 1.82 Å and 1 Br at 1.93 Å", "H1, H2, H3, H4, H5, H6, H7, H8, H9, H10, H11, H12, H13, H14, H15, H16 and H17": "1 C at 1.08 to 1.09 Å", "H18": "1 O at 0.98 Å, facing 1 O at 1.77 Å (O–H···O 153°)", "P": "1 O at 1.50 Å and 3 C (2 at 1.80 and 1 at 1.82 Å)", "O1": "1 P at 1.50 Å", "O2": "1 H at 0.98 Å and 1 C at 1.42 Å", "Br": "1 C at 1.93 Å"}, "lowest_mixture_of_other_formulas": [{"formula": "C", "share_of_atoms": 0.321}, {"formula": "C4H12PBr", "space_group": "P6_3mc", "share_of_atoms": 0.277, "formation_energy_eV_per_atom": -0.288}, {"formula": "CH4", "space_group": "I-43m", "share_of_atoms": 0.269, "formation_energy_eV_per_atom": -0.258, "structure_is_from": "the Materials Project"}, {"formula": "H3PO4", "space_group": "P2_1/c", "share_of_atoms": 0.082, "formation_energy_eV_per_atom": -1.641, "structure_is_from": "the Materials Project"}, {"formula": "(H3O)Br", "space_group": "R3m", "share_of_atoms": 0.051, "formation_energy_eV_per_atom": -0.827, "structure_is_from": "the Materials Project"}], "energy_above_that_mixture_meV_per_atom": 186}, "measured": ["Measured at an unlisted temperature: a = 8.320 Å, b = 8.352 Å, c = 11.588 Å, α = 96.04°, β = 90.85° and γ = 100.32° (Bogachenkov et al., Organic & biomolecular chemistry, 2015; COD 7154226). The relaxed volume is 4.3% smaller. In the measured cell, the relaxed fractional coordinates put every atom but H within 0.10 Å of its measured place, and every H within 0.27 Å. A measured place of H is often rough, above all where it was found with X-rays, which hardly see H and put it too near the atom that it is bonded to."], "notes_on_the_results": {"notes": ["DFT reaches this structure both by itself and after a learned potential has taken the relaxation's first steps. No distortion of lower symmetry was looked for, except any that an order of spins or orbitals brings, so the crystal may be unstable against one.", "The strongest bonds, judged by their lengths, form separate C₁₇H₁₈PO₂Br groups, and the shortest contact between those is H–H at 2.25 Å. Between atoms other than H it is O–O at 3.19 Å.", "The formation energy is relative to graphite, H₂ molecules, black P (measured enthalpies usually start from red P or else from white P, which lies higher), O₂ molecules and solid Br₂.", "No moments survive from a start with parallel spins.", "The band gap is indirect, from the zone-boundary point k = (0.5, 0, −0.5) to the zone-boundary point k = (0, 0.5, 0). The least direct gap lies at a point near k = (−0.12, 0.4, 0.22). Here k is in the reciprocal axes of the conventional cell."]}, "run_times": {"relaxation_and_ground_state": ["The learned potential PET-MAD, first guess at the structure, which DFT may not use (78 atoms): 2.3 min on 4 vCPUs (AMD EPYC).", "r²SCAN+rVV10 single point, 2 runs (78 atoms, 12 k-points, spin-polarised): 15 s each on 16 vCPUs (AMD EPYC).", "r²SCAN+rVV10 relaxation, 3 runs (78 atoms): from 19 s (8 k-points, 10 steps) to 50 s (12 k-points, 13 steps) on 16 vCPUs, summing to 94 s.", "r²SCAN+rVV10 single point with band energies, 3 runs (78 atoms, 12 k-points): from 16 s (bands at 45 k-points) to 39 s (bands at 96 k-points) on 16 vCPUs (AMD EPYC), summing to 74 s.", "Together these used 62 vCPU-minutes."]}}